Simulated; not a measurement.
{"material": "AuGa on β-Ga₂O₃(001)", "family": "contacts to zinc oxide and gallium oxide", "design": {"semiconductor": "beta-Ga2O3", "face": "(001)", "contact": "AuGa"}, "name": "AuGa on β-Ga₂O₃(001)", "semiconductor": "beta-Ga2O3", "semiconductor_face": "(001)", "contact": "AuGa", "contact_structure": "relaxed from COD 9008926", "contact_space_group": "Pnma", "spin": "none, so any magnetic order is left out", "terminating_element": null, "segregated_element": null, "method": "Periodic cells of alternating semiconductor and contact, each with two interfaces and its own orientation of the contact, which takes the strain. The learned potential PET-MAD chose each cell's endings and arrangement. The DFT code then relaxed all but the semiconductor's middle in r²SCAN (PAW, 480 eV). A barrier joins r²SCAN's Fermi level to the bulk's HSE06 band edges through the electrostatic potential in that middle. It and the interface energy are means of the cell's two interfaces. The interface energy is against the bulk semiconductor and the strained contact, whose strain energy is the learned potential's, at the chemical potentials given, which are in the middle of any range that is left free, and against the pure element for any added atoms. That with no reservoir has each cell at the potentials that favour it least, of those that the two crystals allow. A relaxation has settled once its forces are under 0.12 eV/Å and the next step promises under 0.03 eV, or once they are under 0.35 eV/Å and two steps have gained under 0.03 eV.", "check_against_measurements": {"summary": "This method failed its comparison with measurements on such contacts. Against published electron barriers of 28 contacts on ZnO and β-Ga₂O₃, it was 0.57 eV off (root mean square), and 0.28 eV too low on average. The difference between two contacts was 0.75 eV off, which is worse than the 0.25 eV of predicting none, as it makes barriers vary with the metal far more than measured ones do. Compounds and interface energies are unchecked. That comparison came before the search was made to favour stoichiometric faces, and a rerun of most of its cases was still worse than predicting none. The calculated gaps of ZnO and β-Ga₂O₃ are only 2.50 and 4.19 eV, against a measured 3.35 (as quoted in Allen's thesis, University of Canterbury, 2008) and 4.88 (as quoted by Mock et al., Physical Review B 96, 245205, 2017), so hole barriers are probably too low. So these values are this method's, and aren't known to be a real contact's.", "properties": {}}, "notes": ["every interface is clean and at 0 K; the search lets the outer 3 to 4 Å of each crystal mix, which for a reactive metal can take up most or all of the contact, as that may be only 11 Å thick", "the search is short and can miss the lowest arrangement, and the barriers have no image lowering or band bending", "the k-mesh is shifted to leave out the zone's centre, so states at a band's very edge aren't sampled; a negative barrier means that the Fermi level lies in the band, and its size is rough", "in choosing the cells, any more or less O than a stoichiometric face has was priced at whichever end of the semiconductor's range of chemical potentials favours it least"], "caution": "Some of these results are doubtful; see the notes after them.", "electron_barrier_eV": 1.1, "hole_barrier_eV": 3.08, "hse06_band_gap_eV": 4.19, "interface_energy_J_per_m2": 1.1, "interface_energy_with_no_reservoir_J_per_m2": 1.1, "values_are": "means over the cells", "cells_without_a_result": 0, "barrier_standard_error_eV": 0.19, "barrier_standard_error_is": "from the 0.27 eV by which such a contact's cells usually scatter", "chemical_potentials_against_the_elements_eV": {"Ga": -0.22, "O": -3.33, "Au": -0.22}, "cells": [{"contact_face": "(010)", "contact_strains_percent": [-1.9, -3.5], "area_angstrom2": 74.5, "formula": "Au32Ga96O96", "electron_barrier_eV": 1.05, "hole_barrier_eV": 3.14, "interface_energy_J_per_m2": 1.03, "k_mesh": [4, 2, 1], "largest_force_eV_per_angstrom": 0.086, "relaxation_settled": true, "thickest_mixed_layer_angstrom": 0.0, "contact_atoms": 64, "contact_atoms_over_3.6_angstrom_from_the_semiconductors": 48, "structure_from_the_learned_potential": {"lattice_angstrom": [[-6.077, 0.0, 0.0], [0.0, -12.256, 0.0], [-0.322, 5.354, 38.237]], "species": ["Ga", "Ga", "Ga", "Au", "Au", "Au", "Au", "Ga", "Au", "Au", "Au", "Ga", "Ga", "Au", "Ga", "Ga", "O", "O", "O", "O", "Ga", "Ga", "Ga", "Ga", "O", "O", "O", "O", "Ga", "Ga", "Ga", "Ga", "O", "O", "O", "O", "O", "O", "O", "O", "Ga", "Ga", "Ga", "Ga", "O", "O", "O", "O", "Ga", "Ga", "Ga", "Ga", "O", "O", "O", "O", "O", "O", "O", "O", "Ga", "Ga", "Ga", "Ga", "O", "O", "O", "O", "Ga", "Ga", "Ga", "Ga", "O", "O", "O", "O", "O", "O", "O", "O", "Ga", "Ga", "Ga", "Ga", "O", "O", "O", "O", "Ga", "Ga", "Ga", "Ga", "O", "O", "O", "O", "O", "O", "O", "O", "Ga", "Ga", "Ga", "Ga", "O", "O", "O", "O", "Ga", "Ga", "Ga", "Ga", "O", "O", "O", "O", "O", "O", "O", "O", "Ga", "Ga", "Ga", "Ga", "O", "O", "O", "O", "Ga", "Ga", "Ga", "Ga", "O", "O", "O", "O", "O", "O", "O", "O", "Ga", "Ga", "Ga", "Ga", "O", "O", "O", "O", "Ga", "Ga", "Ga", "Ga", "O", "O", "O", "O", "O", "O", "O", "O", "Ga", "Ga", "Ga", "Ga", "O", "O", "O", "O", "Ga", "Ga", "Ga", "Ga", "O", "O", "O", "O", "Ga", "Ga", "Au", "Ga", "Ga", "Au", "Au", "Au", "Ga", "Au", "Au", "Au", "Au", "Ga", "Ga", "Ga", "Ga", "Ga", "Au", "Au", "Au", "Au", "Ga", "Ga", "Ga", "Ga", "Ga", "Ga", "Au", "Au", "Au", "Au", "Ga", "Ga", "Au", "Au", "Au", "Au", "Ga", "Ga", "Ga", "Ga", "Ga", "Ga", "Au", "Au", "Au", "Au"], "cartesian_positions_angstrom": [[-1.834, -7.483, -14.467], [-1.487, -1.525, -14.55], [-4.688, -3.445, -14.475], [-3.89, -5.917, -14.356], [-0.242, -11.431, -14.235], [-3.417, -12.089, -14.175], [-0.71, -5.105, -14.196], [-4.53, -9.604, -14.16], [-0.848, -8.994, -12.703], [-0.246, -2.705, -12.61], [-3.131, -2.349, -12.609], [-2.615, -4.843, -12.379], [-5.814, -6.676, -12.376], [-3.649, -8.022, -12.378], [-1.878, -11.295, -12.297], [-4.996, -0.585, -12.279], [-2.929, -5.811, -10.802], [-6.003, -5.944, -10.696], [-1.607, -12.091, -10.675], [-4.663, -12.073, -10.655], [-1.521, -8.89, -10.229], [-4.506, -8.895, -10.189], [-3.028, -2.758, -10.146], [-6.072, -2.762, -10.135], [-6.052, -9.856, -9.834], [-3.015, -9.926, -9.803], [-4.549, -3.747, -9.761], [-1.508, -3.754, -9.746], [-4.502, -5.642, -9.509], [-1.465, -5.662, -9.494], [-0.055, -11.762, -9.451], [-3.097, -11.809, -9.45], [-1.522, -7.552, -8.914], [-4.518, -7.539, -8.874], [-0.027, -1.417, -8.831], [-3.057, -1.425, -8.832], [-3.024, -5.513, -8.124], [-6.063, -5.52, -8.108], [-1.526, -11.633, -8.091], [-4.573, -11.631, -8.09], [-3.034, -7.405, -7.427], [-6.061, -7.4, -7.424], [-1.525, -1.283, -7.397], [-4.573, -1.283, -7.398], [-6.073, -9.303, -7.122], [-3.037, -9.306, -7.111], [-4.564, -3.187, -7.084], [-1.523, -3.186, -7.079], [-3.043, -4.181, -6.794], [-0.006, -4.184, -6.789], [-1.517, -10.286, -6.789], [-4.555, -10.289, -6.786], [-4.55, -7.047, -6.274], [-3.046, -0.91, -6.266], [-1.512, -7.057, -6.285], [-0.007, -0.907, -6.26], [-4.558, -10.774, -5.03], [-3.039, -4.66, -5.032], [-1.518, -10.772, -5.032], [-0.001, -4.662, -5.027], [-4.557, -7.505, -4.484], [-3.038, -1.377, -4.484], [-1.519, -7.505, -4.484], [0.0, -1.377, -4.484], [-4.557, -2.371, -4.196], [-3.038, -8.498, -4.196], [-1.519, -2.371, -4.196], [0.0, -8.498, -4.196], [-4.557, -4.28, -3.866], [-3.038, -10.408, -3.866], [-1.519, -4.28, -3.866], [0.0, -10.408, -3.866], [-4.557, -6.171, -3.178], [-3.038, -0.043, -3.178], [-1.519, -6.171, -3.178], [0.0, -0.043, -3.178], [-4.557, -10.242, -2.462], [-3.038, -4.115, -2.462], [-1.519, -10.242, -2.462], [0.0, -4.115, -2.462], [-4.557, -12.133, -1.775], [-3.038, -6.005, -1.775], [-1.519, -12.133, -1.775], [0.0, -6.005, -1.775], [-4.557, -1.787, -1.445], [-3.038, -7.915, -1.445], [-1.519, -1.787, -1.445], [0.0, -7.915, -1.445], [-4.557, -8.908, -1.156], [-3.038, -2.78, -1.156], [-1.519, -8.908, -1.156], [0.0, -2.78, -1.156], [-4.557, -5.652, -0.616], [-3.038, -11.78, -0.616], [-1.519, -5.652, -0.616], [0.0, -11.78, -0.616], [-4.557, -9.376, 0.616], [-3.038, -3.248, 0.616], [-1.519, -9.376, 0.616], [0.0, -3.248, 0.616], [-4.557, -6.119, 1.156], [-3.038, -12.247, 1.156], [-1.519, -6.119, 1.156], [0.0, -12.247, 1.156], [-4.557, -0.985, 1.445], [-3.038, -7.113, 1.445], [-1.519, -0.985, 1.445], [0.0, -7.113, 1.445], [-4.557, -2.894, 1.775], [-3.038, -9.022, 1.775], [-1.519, -2.894, 1.775], [0.0, -9.022, 1.775], [-4.557, -4.785, 2.462], [-3.038, -10.913, 2.462], [-1.519, -4.785, 2.462], [0.0, -10.913, 2.462], [-4.557, -8.857, 3.178], [-3.038, -2.729, 3.178], [-1.519, -8.857, 3.178], [0.0, -2.729, 3.178], [-4.557, -10.747, 3.866], [-3.038, -4.619, 3.866], [-1.519, -10.747, 3.866], [0.0, -4.619, 3.866], [-4.557, -0.401, 4.196], [-3.038, -6.529, 4.196], [-1.519, -0.401, 4.196], [0.0, -6.529, 4.196], [-4.557, -7.522, 4.484], [-3.038, -1.394, 4.484], [-1.519, -7.522, 4.484], [0.0, -1.394, 4.484], [-4.556, -4.238, 5.032], [-3.038, -10.379, 5.029], [-1.518, -4.237, 5.028], [-0.001, -10.381, 5.032], [-4.549, -7.988, 6.266], [-3.047, -1.852, 6.274], [-1.513, -7.991, 6.261], [-0.008, -1.841, 6.285], [-3.039, -10.866, 6.785], [-0.001, -10.869, 6.788], [-1.512, -4.715, 6.789], [-4.551, -4.718, 6.794], [-6.071, -5.713, 7.078], [-3.03, -5.712, 7.082], [-4.558, -11.849, 7.107], [-1.522, -11.852, 7.12], [-3.023, -7.616, 7.398], [-6.071, -7.616, 7.398], [-1.536, -1.499, 7.425], [-4.563, -1.494, 7.427], [-3.021, -9.524, 8.088], [-6.071, -9.522, 8.09], [-1.532, -3.38, 8.108], [-4.575, -3.385, 8.121], [-4.54, -7.473, 8.832], [-1.494, -7.482, 8.832], [-3.08, -1.359, 8.872], [0.001, -1.348, 8.915], [-4.499, -9.347, 9.447], [-1.466, -9.395, 9.45], [-0.057, -3.237, 9.494], [-3.098, -3.257, 9.507], [-0.012, -5.146, 9.747], [-3.048, -5.152, 9.759], [-4.577, -11.23, 9.801], [-1.54, -11.301, 9.832], [-1.524, -6.134, 10.13], [-4.567, -6.141, 10.148], [-3.085, -0.005, 10.188], [-6.07, -0.009, 10.23], [-2.935, -9.083, 10.654], [-5.989, -9.065, 10.672], [-1.598, -2.954, 10.695], [-4.669, -3.086, 10.8], [-2.6, -8.309, 12.273], [-5.721, -9.847, 12.296], [-3.961, -0.868, 12.376], [-1.793, -2.213, 12.367], [-4.99, -4.051, 12.374], [-4.465, -6.545, 12.611], [-1.278, -6.19, 12.607], [-0.681, -12.152, 12.699], [-3.057, -11.554, 14.161], [-0.82, -3.785, 14.188], [-4.173, -9.066, 14.174], [-1.274, -9.719, 14.235], [-3.71, -2.984, 14.355], [-2.911, -5.455, 14.475], [-5.762, -1.41, 14.459], [-6.101, -7.37, 14.545], [-2.095, -8.45, 16.296], [-1.914, -2.366, 16.233], [-3.909, -0.629, 16.249], [-4.087, -6.791, 16.327], [-0.965, -12.092, 16.102], [-1.012, -5.929, 16.408], [-5.065, -10.423, 16.185], [-5.064, -4.272, 16.253], [-2.851, -11.517, 18.14], [-2.918, -5.313, 18.179], [-5.914, -1.19, 18.078], [-5.931, -7.39, 18.222], [-3.938, -9.083, 18.167], [-3.937, -2.89, 18.166], [-0.858, -9.851, 18.131], [-0.881, -3.652, 18.232], [-1.992, -8.412, 20.01], [-2.004, -2.355, 20.156], [-3.984, -0.655, 20.066], [-3.985, -6.718, 20.067], [-0.962, -12.152, 20.005], [-0.989, -5.952, 20.107], [-5.002, -10.49, 20.057], [-5.071, -4.288, 20.094], [-2.861, -11.53, 21.978], [-2.858, -5.376, 22.049], [-6.003, -1.18, 22.004], [-5.825, -7.348, 21.938], [-3.837, -9.008, 21.909], [-4.01, -2.914, 21.981], [-0.835, -9.874, 21.824], [-0.878, -3.71, 22.138]]}, "structure_relaxed_in_r2scan": {"lattice_angstrom": [[-6.077, 0.0, 0.0], [0.0, -12.256, 0.0], [-0.425, 5.288, 38.239]], "species": ["Ga", "Ga", "Ga", "Au", "Au", "Au", "Au", "Ga", "Au", "Au", "Au", "Ga", "Ga", "Au", "Ga", "Ga", "O", "O", "O", "O", "Ga", "Ga", "Ga", "Ga", "O", "O", "O", "O", "Ga", "Ga", "Ga", "Ga", "O", "O", "O", "O", "O", "O", "O", "O", "Ga", "Ga", "Ga", "Ga", "O", "O", "O", "O", "Ga", "Ga", "Ga", "Ga", "O", "O", "O", "O", "O", "O", "O", "O", "Ga", "Ga", "Ga", "Ga", "O", "O", "O", "O", "Ga", "Ga", "Ga", "Ga", "O", "O", "O", "O", "O", "O", "O", "O", "Ga", "Ga", "Ga", "Ga", "O", "O", "O", "O", "Ga", "Ga", "Ga", "Ga", "O", "O", "O", "O", "O", "O", "O", "O", "Ga", "Ga", "Ga", "Ga", "O", "O", "O", "O", "Ga", "Ga", "Ga", "Ga", "O", "O", "O", "O", "O", "O", "O", "O", "Ga", "Ga", "Ga", "Ga", "O", "O", "O", "O", "Ga", "Ga", "Ga", "Ga", "O", "O", "O", "O", "O", "O", "O", "O", "Ga", "Ga", "Ga", "Ga", "O", "O", "O", "O", "Ga", "Ga", "Ga", "Ga", "O", "O", "O", "O", "O", "O", "O", "O", "Ga", "Ga", "Ga", "Ga", "O", "O", "O", "O", "Ga", "Ga", "Ga", "Ga", "O", "O", "O", "O", "Ga", "Ga", "Au", "Ga", "Ga", "Au", "Au", "Au", "Ga", "Au", "Au", "Au", "Au", "Ga", "Ga", "Ga", "Ga", "Ga", "Au", "Au", "Au", "Au", "Ga", "Ga", "Ga", "Ga", "Ga", "Ga", "Au", "Au", "Au", "Au", "Ga", "Ga", "Au", "Au", "Au", "Au", "Ga", "Ga", "Ga", "Ga", "Ga", "Ga", "Au", "Au", "Au", "Au"], "cartesian_positions_angstrom": [[-1.805, -7.412, -14.475], [-1.439, -1.414, -14.662], [-4.709, -3.501, -14.53], [-3.936, -5.978, -14.331], [-0.26, -11.305, -14.252], [-3.406, -12.13, -14.19], [-0.763, -4.996, -14.168], [-4.422, -9.658, -14.345], [-0.89, -8.942, -12.641], [-0.278, -2.576, -12.63], [-3.187, -2.403, -12.644], [-2.67, -4.898, -12.381], [-5.848, -6.588, -12.406], [-3.744, -8.09, -12.436], [-1.859, -11.316, -12.302], [-4.978, -0.485, -12.316], [-2.924, -5.823, -10.763], [-5.99, -5.952, -10.674], [-1.608, -12.079, -10.651], [-4.662, -12.069, -10.638], [-1.544, -8.888, -10.197], [-4.543, -8.901, -10.212], [-3.005, -2.755, -10.166], [-6.048, -2.743, -10.154], [-6.078, -9.859, -9.796], [-3.041, -9.914, -9.78], [-4.533, -3.738, -9.772], [-1.482, -3.746, -9.771], [-4.485, -5.643, -9.519], [-1.448, -5.651, -9.498], [-0.064, -11.759, -9.452], [-3.104, -11.8, -9.45], [-1.518, -7.546, -8.875], [-4.519, -7.545, -8.855], [-0.022, -1.417, -8.809], [-3.053, -1.428, -8.821], [-3.02, -5.503, -8.109], [-6.061, -5.51, -8.097], [-1.53, -11.631, -8.071], [-4.573, -11.63, -8.073], [-3.03, -7.393, -7.436], [-6.056, -7.391, -7.435], [-1.527, -1.275, -7.407], [-4.574, -1.276, -7.408], [-6.069, -9.292, -7.084], [-3.031, -9.293, -7.076], [-4.566, -3.176, -7.061], [-1.526, -3.177, -7.062], [-3.046, -4.173, -6.798], [-0.008, -4.175, -6.794], [-1.513, -10.279, -6.788], [-4.55, -10.28, -6.789], [-4.547, -7.043, -6.262], [-3.048, -0.916, -6.256], [-1.51, -7.053, -6.271], [-0.008, -0.912, -6.25], [-4.557, -10.76, -5.02], [-3.039, -4.641, -5.022], [-1.518, -10.76, -5.02], [-0.001, -4.642, -5.019], [-4.557, -7.505, -4.484], [-3.038, -1.377, -4.484], [-1.519, -7.505, -4.484], [0.0, -1.377, -4.484], [-4.557, -2.371, -4.196], [-3.038, -8.498, -4.196], [-1.519, -2.371, -4.196], [0.0, -8.498, -4.196], [-4.557, -4.28, -3.866], [-3.038, -10.408, -3.866], [-1.519, -4.28, -3.866], [0.0, -10.408, -3.866], [-4.557, -6.171, -3.178], [-3.038, -0.043, -3.178], [-1.519, -6.171, -3.178], [0.0, -0.043, -3.178], [-4.557, -10.242, -2.462], [-3.038, -4.115, -2.462], [-1.519, -10.242, -2.462], [0.0, -4.115, -2.462], [-4.557, -12.133, -1.775], [-3.038, -6.005, -1.775], [-1.519, -12.133, -1.775], [0.0, -6.005, -1.775], [-4.557, -1.787, -1.445], [-3.038, -7.915, -1.445], [-1.519, -1.787, -1.445], [0.0, -7.915, -1.445], [-4.557, -8.908, -1.156], [-3.038, -2.78, -1.156], [-1.519, -8.908, -1.156], [0.0, -2.78, -1.156], [-4.557, -5.652, -0.616], [-3.038, -11.78, -0.616], [-1.519, -5.652, -0.616], [0.0, -11.78, -0.616], [-4.557, -9.376, 0.616], [-3.038, -3.248, 0.616], [-1.519, -9.376, 0.616], [0.0, -3.248, 0.616], [-4.557, -6.119, 1.156], [-3.038, -12.247, 1.156], [-1.519, -6.119, 1.156], [0.0, -12.247, 1.156], [-4.557, -0.985, 1.445], [-3.038, -7.113, 1.445], [-1.519, -0.985, 1.445], [0.0, -7.113, 1.445], [-4.557, -2.894, 1.775], [-3.038, -9.022, 1.775], [-1.519, -2.894, 1.775], [0.0, -9.022, 1.775], [-4.557, -4.785, 2.462], [-3.038, -10.913, 2.462], [-1.519, -4.785, 2.462], [0.0, -10.913, 2.462], [-4.557, -8.857, 3.178], [-3.038, -2.729, 3.178], [-1.519, -8.857, 3.178], [0.0, -2.729, 3.178], [-4.557, -10.747, 3.866], [-3.038, -4.619, 3.866], [-1.519, -10.747, 3.866], [0.0, -4.619, 3.866], [-4.557, -0.401, 4.196], [-3.038, -6.529, 4.196], [-1.519, -0.401, 4.196], [0.0, -6.529, 4.196], [-4.557, -7.522, 4.484], [-3.038, -1.394, 4.484], [-1.519, -7.522, 4.484], [0.0, -1.394, 4.484], [-4.556, -4.257, 5.022], [-3.038, -10.394, 5.02], [-1.517, -4.256, 5.019], [-0.001, -10.394, 5.019], [-4.545, -7.981, 6.256], [-3.046, -1.853, 6.263], [-1.508, -7.984, 6.251], [-0.006, -1.844, 6.271], [-3.042, -10.871, 6.79], [-0.003, -10.872, 6.789], [-1.508, -4.719, 6.795], [-4.546, -4.722, 6.798], [-6.066, -5.718, 7.062], [-3.026, -5.718, 7.061], [-4.561, -11.858, 7.076], [-1.523, -11.859, 7.084], [-3.018, -7.619, 7.409], [-6.064, -7.62, 7.407], [-1.536, -1.504, 7.435], [-4.562, -1.502, 7.436], [-3.016, -9.52, 8.073], [-6.06, -9.519, 8.072], [-1.529, -3.384, 8.098], [-4.57, -3.391, 8.11], [-4.535, -7.466, 8.821], [-1.489, -7.476, 8.809], [-3.069, -1.348, 8.855], [0.005, -1.348, 8.876], [-4.482, -9.349, 9.45], [-1.446, -9.39, 9.453], [-0.062, -3.242, 9.499], [-3.102, -3.249, 9.519], [-0.028, -5.148, 9.771], [-3.053, -5.154, 9.771], [-4.545, -11.234, 9.781], [-1.508, -11.29, 9.796], [-1.538, -6.149, 10.153], [-4.581, -6.138, 10.167], [-3.043, 0.009, 10.211], [-6.042, -0.005, 10.198], [-2.922, -9.079, 10.639], [-5.975, -9.068, 10.651], [-1.596, -2.94, 10.674], [-4.661, -3.067, 10.762], [-2.597, -8.396, 12.311], [-5.713, -9.828, 12.302], [-3.83, -0.788, 12.442], [-1.73, -2.298, 12.404], [-4.904, -3.984, 12.385], [-4.384, -6.477, 12.646], [-1.217, -6.307, 12.629], [-0.613, -12.199, 12.644], [-3.14, -11.475, 14.344], [-0.73, -3.882, 14.168], [-4.162, -9.006, 14.189], [-1.23, -9.824, 14.254], [-3.633, -2.9, 14.333], [-2.858, -5.377, 14.528], [-5.761, -1.463, 14.48], [-6.122, -7.46, 14.663], [-2.112, -8.473, 16.298], [-1.932, -2.42, 16.251], [-3.949, -0.662, 16.342], [-4.07, -6.792, 16.304], [-1.021, -12.153, 16.078], [-0.998, -5.91, 16.434], [-5.146, -10.437, 16.161], [-5.039, -4.249, 16.218], [-2.837, -11.5, 18.142], [-2.95, -5.348, 18.159], [-5.958, -1.249, 18.052], [-5.923, -7.391, 18.206], [-3.96, -9.111, 18.182], [-3.97, -2.933, 18.207], [-0.858, -9.831, 18.15], [-0.94, -3.68, 18.278], [-2.061, -8.445, 20.033], [-2.023, -2.334, 20.187], [-4.01, -0.651, 20.031], [-4.023, -6.728, 20.057], [-0.964, -12.158, 19.96], [-1.046, -6.005, 20.092], [-5.03, -10.491, 20.08], [-5.143, -4.338, 20.096], [-2.946, -11.592, 22.023], [-2.837, -5.406, 22.082], [-6.05, -1.165, 21.984], [-5.87, -7.365, 21.944], [-3.915, -9.05, 21.938], [-4.033, -2.924, 21.899], [-0.911, -9.928, 21.804], [-0.888, -3.685, 22.163]]}}, {"contact_face": "(010)", "contact_strains_percent": [-1.1, -4.3], "area_angstrom2": 74.5, "formula": "Au32Ga96O96", "electron_barrier_eV": 1.16, "hole_barrier_eV": 3.03, "interface_energy_J_per_m2": 1.17, "rough_electron_barriers_at_the_semiconductors_upper_and_lower_faces_from_the_field_in_its_middle_eV": [1.09, 1.22], "k_mesh": [4, 2, 1], "largest_force_eV_per_angstrom": 0.074, "relaxation_settled": true, "thickest_mixed_layer_angstrom": 0.0, "contact_atoms": 64, "contact_atoms_over_3.6_angstrom_from_the_semiconductors": 47, "structure_from_the_learned_potential": {"lattice_angstrom": [[-6.077, 0.0, 0.0], [0.0, -12.256, 0.0], [2.534, -1.078, 38.512]], "species": ["Au", "Ga", "Ga", "Ga", "Ga", "Au", "Au", "Au", "Au", "Au", "Au", "Au", "Au", "Ga", "Ga", "Ga", "Ga", "O", "O", "O", "O", "Ga", "Ga", "Ga", "Ga", "O", "O", "O", "O", "Ga", "Ga", "Ga", "Ga", "O", "O", "O", "O", "O", "O", "O", "O", "Ga", "Ga", "Ga", "Ga", "O", "O", "O", "O", "Ga", "Ga", "Ga", "Ga", "O", "O", "O", "O", "O", "O", "O", "O", "Ga", "Ga", "Ga", "Ga", "O", "O", "O", "O", "Ga", "Ga", "Ga", "Ga", "O", "O", "O", "O", "O", "O", "O", "O", "Ga", "Ga", "Ga", "Ga", "O", "O", "O", "O", "Ga", "Ga", "Ga", "Ga", "O", "O", "O", "O", "O", "O", "O", "O", "Ga", "Ga", "Ga", "Ga", "O", "O", "O", "O", "Ga", "Ga", "Ga", "Ga", "O", "O", "O", "O", "O", "O", "O", "O", "Ga", "Ga", "Ga", "Ga", "O", "O", "O", "O", "Ga", "Ga", "Ga", "Ga", "O", "O", "O", "O", "O", "O", "O", "O", "Ga", "Ga", "Ga", "Ga", "O", "O", "O", "O", "Ga", "Ga", "Ga", "Ga", "O", "O", "O", "O", "O", "O", "O", "O", "Ga", "Ga", "Ga", "Ga", "O", "O", "O", "O", "Ga", "Ga", "Ga", "Ga", "O", "O", "O", "O", "Ga", "Ga", "Ga", "Ga", "Au", "Au", "Au", "Au", "Au", "Au", "Ga", "Au", "Ga", "Ga", "Ga", "Ga", "Ga", "Au", "Au", "Ga", "Ga", "Au", "Au", "Au", "Au", "Ga", "Ga", "Au", "Au", "Ga", "Ga", "Ga", "Ga", "Au", "Au", "Ga", "Ga", "Au", "Au", "Au", "Au", "Ga", "Ga", "Au", "Au", "Ga", "Ga"], "cartesian_positions_angstrom": [[-4.451, -2.549, -15.042], [-3.655, -7.936, -14.892], [-0.113, -9.567, -14.73], [-2.349, -0.832, -14.694], [-0.913, -3.742, -14.533], [-4.871, -5.439, -14.237], [-5.989, -12.204, -14.18], [-1.725, -6.326, -14.201], [-3.485, -10.859, -14.039], [-1.708, -8.722, -12.667], [-4.644, -8.722, -12.644], [-6.009, -2.351, -12.612], [-2.768, -2.577, -12.668], [-3.102, -5.102, -12.392], [-1.466, -11.25, -12.373], [-6.088, -6.708, -12.313], [-4.287, -0.52, -12.281], [-3.066, -5.9, -10.728], [-1.511, -12.016, -10.709], [-0.031, -5.942, -10.664], [-4.516, -12.042, -10.633], [-0.001, -2.769, -10.191], [-1.535, -8.905, -10.161], [-4.558, -8.89, -10.167], [-3.017, -2.776, -10.168], [-4.552, -3.752, -9.807], [-6.081, -9.884, -9.788], [-3.049, -9.872, -9.739], [-1.507, -3.759, -9.755], [-1.542, -5.653, -9.485], [-4.571, -5.649, -9.483], [-6.064, -11.787, -9.478], [-3.021, -11.768, -9.445], [-1.536, -7.545, -8.87], [-0.004, -1.42, -8.862], [-4.558, -7.541, -8.859], [-3.02, -1.423, -8.865], [-3.044, -5.511, -8.105], [-6.079, -5.511, -8.098], [-1.513, -11.637, -8.096], [-4.558, -11.639, -8.08], [-3.044, -7.407, -7.416], [-6.078, -7.399, -7.415], [-1.515, -1.288, -7.416], [-4.558, -1.28, -7.414], [-4.557, -3.183, -7.099], [-0.001, -9.303, -7.094], [-3.039, -9.305, -7.075], [-1.519, -3.184, -7.078], [0.001, -4.174, -6.789], [-3.039, -4.174, -6.79], [-1.518, -10.295, -6.786], [-4.56, -10.295, -6.782], [-4.559, -7.041, -6.267], [-3.036, -0.922, -6.271], [-1.522, -7.042, -6.271], [-0.0, -0.92, -6.268], [-4.559, -10.78, -5.024], [-3.039, -4.652, -5.028], [-1.518, -10.781, -5.026], [0.001, -4.652, -5.026], [-4.557, -7.505, -4.484], [-3.038, -1.377, -4.484], [-1.519, -7.505, -4.484], [0.0, -1.377, -4.484], [-4.557, -2.371, -4.196], [-3.038, -8.498, -4.196], [-1.519, -2.371, -4.196], [0.0, -8.498, -4.196], [-4.557, -4.28, -3.866], [-3.038, -10.408, -3.866], [-1.519, -4.28, -3.866], [0.0, -10.408, -3.866], [-4.557, -6.171, -3.178], [-3.038, -0.043, -3.178], [-1.519, -6.171, -3.178], [0.0, -0.043, -3.178], [-4.557, -10.242, -2.462], [-3.038, -4.115, -2.462], [-1.519, -10.242, -2.462], [0.0, -4.115, -2.462], [-4.557, -12.133, -1.775], [-3.038, -6.005, -1.775], [-1.519, -12.133, -1.775], [0.0, -6.005, -1.775], [-4.557, -1.787, -1.445], [-3.038, -7.915, -1.445], [-1.519, -1.787, -1.445], [0.0, -7.915, -1.445], [-4.557, -8.908, -1.156], [-3.038, -2.78, -1.156], [-1.519, -8.908, -1.156], [0.0, -2.78, -1.156], [-4.557, -5.652, -0.616], [-3.038, -11.78, -0.616], [-1.519, -5.652, -0.616], [0.0, -11.78, -0.616], [-4.557, -9.376, 0.616], [-3.038, -3.248, 0.616], [-1.519, -9.376, 0.616], [0.0, -3.248, 0.616], [-4.557, -6.119, 1.156], [-3.038, -12.247, 1.156], [-1.519, -6.119, 1.156], [0.0, -12.247, 1.156], [-4.557, -0.985, 1.445], [-3.038, -7.113, 1.445], [-1.519, -0.985, 1.445], [0.0, -7.113, 1.445], [-4.557, -2.894, 1.775], [-3.038, -9.022, 1.775], [-1.519, -2.894, 1.775], [0.0, -9.022, 1.775], [-4.557, -4.785, 2.462], [-3.038, -10.913, 2.462], [-1.519, -4.785, 2.462], [0.0, -10.913, 2.462], [-4.557, -8.857, 3.178], [-3.038, -2.729, 3.178], [-1.519, -8.857, 3.178], [0.0, -2.729, 3.178], [-4.557, -10.747, 3.866], [-3.038, -4.619, 3.866], [-1.519, -10.747, 3.866], [0.0, -4.619, 3.866], [-4.557, -0.401, 4.196], [-3.038, -6.529, 4.196], [-1.519, -0.401, 4.196], [0.0, -6.529, 4.196], [-4.557, -7.522, 4.484], [-3.038, -1.394, 4.484], [-1.519, -7.522, 4.484], [0.0, -1.394, 4.484], [-4.56, -4.238, 5.026], [-3.037, -10.382, 5.033], [-1.517, -4.234, 5.021], [0.0, -10.38, 5.031], [-4.568, -7.997, 6.273], [-3.031, -1.83, 6.279], [-1.524, -8.001, 6.266], [0.006, -1.831, 6.272], [-3.031, -10.86, 6.792], [-6.071, -10.852, 6.792], [-1.52, -4.727, 6.776], [-4.56, -4.734, 6.784], [-3.038, -5.734, 7.023], [-0.006, -5.725, 7.095], [-4.554, -11.836, 7.112], [-1.511, -11.836, 7.132], [-3.045, -7.624, 7.408], [-0.015, -7.632, 7.415], [-4.554, -1.478, 7.416], [-1.503, -1.482, 7.419], [-0.018, -9.525, 8.111], [-1.498, -3.378, 8.076], [-4.555, -3.375, 8.078], [-3.047, -9.53, 8.116], [-4.562, -7.489, 8.867], [-1.554, -7.486, 8.849], [-3.029, -1.328, 8.882], [-6.046, -1.359, 8.884], [-2.992, -3.227, 9.419], [-4.61, -9.377, 9.483], [-1.586, -9.404, 9.49], [-6.008, -3.25, 9.494], [-3.055, -5.138, 9.604], [-6.063, -5.161, 9.769], [-4.574, -11.269, 9.832], [-1.505, -11.306, 9.888], [-4.522, -6.148, 10.166], [-1.548, -6.091, 10.101], [-3.055, -0.012, 10.228], [-6.056, -0.04, 10.237], [-0.094, -9.051, 10.654], [-1.468, -3.0, 10.649], [-3.135, -9.15, 10.734], [-4.425, -3.049, 10.72], [-0.315, -8.297, 12.289], [-3.917, -3.908, 12.296], [-3.329, -9.969, 12.393], [-1.394, -2.452, 12.394], [-2.59, -6.248, 12.393], [-5.499, -5.957, 12.602], [-5.543, -0.859, 12.544], [-2.833, -0.166, 12.76], [-2.133, -8.52, 14.058], [-5.238, -9.613, 14.173], [-0.817, -11.5, 14.055], [-5.582, -3.334, 14.191], [-1.244, -5.19, 14.273], [-4.271, -7.133, 14.533], [-3.248, -2.231, 14.317], [-4.146, -4.438, 16.134], [-4.006, -10.644, 16.128], [-2.36, -6.424, 16.208], [-2.348, -0.368, 15.91], [-6.146, -7.685, 16.235], [-5.909, -1.342, 15.878], [-1.681, -3.34, 16.15], [-1.484, -9.85, 16.369], [-5.306, -9.572, 18.15], [-5.476, -3.252, 18.052], [-0.942, -5.326, 18.059], [-0.986, -11.649, 18.117], [-4.62, -6.462, 17.998], [-4.621, -0.32, 17.917], [-2.878, -8.468, 18.08], [-2.992, -2.282, 18.044], [-4.103, -4.558, 19.867], [-3.918, -10.658, 19.989], [-2.303, -6.502, 19.953], [-2.353, -0.479, 19.987], [-5.945, -7.588, 19.918], [-5.951, -1.463, 20.029], [-1.703, -3.476, 19.945], [-1.52, -9.591, 20.066], [-5.238, -9.457, 21.913], [-5.553, -3.542, 21.78], [-1.084, -5.687, 22.107], [-1.002, -11.531, 21.891], [-4.626, -6.365, 21.763], [-4.622, -0.156, 21.859], [-2.904, -8.295, 21.915], [-3.21, -2.324, 21.778]]}, "structure_relaxed_in_r2scan": {"lattice_angstrom": [[-6.077, 0.0, 0.0], [0.0, -12.256, 0.0], [2.678, -1.043, 38.477]], "species": ["Au", "Ga", "Ga", "Ga", "Ga", "Au", "Au", "Au", "Au", "Au", "Au", "Au", "Au", "Ga", "Ga", "Ga", "Ga", "O", "O", "O", "O", "Ga", "Ga", "Ga", "Ga", "O", "O", "O", "O", "Ga", "Ga", "Ga", "Ga", "O", "O", "O", "O", "O", "O", "O", "O", "Ga", "Ga", "Ga", "Ga", "O", "O", "O", "O", "Ga", "Ga", "Ga", "Ga", "O", "O", "O", "O", "O", "O", "O", "O", "Ga", "Ga", "Ga", "Ga", "O", "O", "O", "O", "Ga", "Ga", "Ga", "Ga", "O", "O", "O", "O", "O", "O", "O", "O", "Ga", "Ga", "Ga", "Ga", "O", "O", "O", "O", "Ga", "Ga", "Ga", "Ga", "O", "O", "O", "O", "O", "O", "O", "O", "Ga", "Ga", "Ga", "Ga", "O", "O", "O", "O", "Ga", "Ga", "Ga", "Ga", "O", "O", "O", "O", "O", "O", "O", "O", "Ga", "Ga", "Ga", "Ga", "O", "O", "O", "O", "Ga", "Ga", "Ga", "Ga", "O", "O", "O", "O", "O", "O", "O", "O", "Ga", "Ga", "Ga", "Ga", "O", "O", "O", "O", "Ga", "Ga", "Ga", "Ga", "O", "O", "O", "O", "O", "O", "O", "O", "Ga", "Ga", "Ga", "Ga", "O", "O", "O", "O", "Ga", "Ga", "Ga", "Ga", "O", "O", "O", "O", "Ga", "Ga", "Ga", "Ga", "Au", "Au", "Au", "Au", "Au", "Au", "Ga", "Au", "Ga", "Ga", "Ga", "Ga", "Ga", "Au", "Au", "Ga", "Ga", "Au", "Au", "Au", "Au", "Ga", "Ga", "Au", "Au", "Ga", "Ga", "Ga", "Ga", "Au", "Au", "Ga", "Ga", "Au", "Au", "Au", "Au", "Ga", "Ga", "Au", "Au", "Ga", "Ga"], "cartesian_positions_angstrom": [[-4.488, -2.538, -15.037], [-3.596, -7.957, -14.848], [0.058, -9.652, -14.989], [-2.392, -0.889, -14.749], [-0.845, -3.698, -14.679], [-4.851, -5.443, -14.276], [-6.044, -12.19, -14.147], [-1.707, -6.279, -14.175], [-3.472, -10.884, -13.99], [-1.77, -8.658, -12.653], [-4.751, -8.766, -12.642], [-6.011, -2.395, -12.612], [-2.732, -2.534, -12.656], [-3.14, -5.088, -12.392], [-1.489, -11.19, -12.368], [-6.071, -6.664, -12.333], [-4.344, -0.514, -12.294], [-3.069, -5.885, -10.716], [-1.507, -11.992, -10.706], [-0.027, -5.952, -10.655], [-4.517, -12.053, -10.623], [-0.017, -2.757, -10.195], [-1.515, -8.898, -10.167], [-4.547, -8.884, -10.167], [-3.029, -2.774, -10.162], [-4.564, -3.742, -9.797], [-6.065, -9.874, -9.769], [-3.039, -9.863, -9.75], [-1.516, -3.755, -9.74], [-1.545, -5.649, -9.491], [-4.572, -5.641, -9.483], [-6.062, -11.781, -9.484], [-3.016, -11.761, -9.456], [-1.532, -7.544, -8.85], [-0.007, -1.415, -8.837], [-4.551, -7.54, -8.841], [-3.018, -1.419, -8.846], [-3.044, -5.504, -8.092], [-6.076, -5.504, -8.09], [-1.514, -11.627, -8.088], [-4.553, -11.63, -8.074], [-3.043, -7.394, -7.421], [-6.078, -7.387, -7.422], [-1.512, -1.274, -7.421], [-4.557, -1.266, -7.421], [-4.555, -3.169, -7.078], [-0.002, -9.289, -7.07], [-3.039, -9.293, -7.06], [-1.517, -3.17, -7.055], [0.003, -4.163, -6.794], [-3.036, -4.163, -6.792], [-1.519, -10.285, -6.79], [-4.56, -10.285, -6.788], [-4.559, -7.041, -6.259], [-3.035, -0.919, -6.262], [-1.521, -7.041, -6.262], [0.002, -0.915, -6.258], [-4.558, -10.763, -5.018], [-3.039, -4.638, -5.02], [-1.519, -10.764, -5.02], [0.002, -4.637, -5.021], [-4.557, -7.505, -4.484], [-3.038, -1.377, -4.484], [-1.519, -7.505, -4.484], [0.0, -1.377, -4.484], [-4.557, -2.371, -4.196], [-3.038, -8.498, -4.196], [-1.519, -2.371, -4.196], [0.0, -8.498, -4.196], [-4.557, -4.28, -3.866], [-3.038, -10.408, -3.866], [-1.519, -4.28, -3.866], [0.0, -10.408, -3.866], [-4.557, -6.171, -3.178], [-3.038, -0.043, -3.178], [-1.519, -6.171, -3.178], [0.0, -0.043, -3.178], [-4.557, -10.242, -2.462], [-3.038, -4.115, -2.462], [-1.519, -10.242, -2.462], [0.0, -4.115, -2.462], [-4.557, -12.133, -1.775], [-3.038, -6.005, -1.775], [-1.519, -12.133, -1.775], [0.0, -6.005, -1.775], [-4.557, -1.787, -1.445], [-3.038, -7.915, -1.445], [-1.519, -1.787, -1.445], [0.0, -7.915, -1.445], [-4.557, -8.908, -1.156], [-3.038, -2.78, -1.156], [-1.519, -8.908, -1.156], [0.0, -2.78, -1.156], [-4.557, -5.652, -0.616], [-3.038, -11.78, -0.616], [-1.519, -5.652, -0.616], [0.0, -11.78, -0.616], [-4.557, -9.376, 0.616], [-3.038, -3.248, 0.616], [-1.519, -9.376, 0.616], [0.0, -3.248, 0.616], [-4.557, -6.119, 1.156], [-3.038, -12.247, 1.156], [-1.519, -6.119, 1.156], [0.0, -12.247, 1.156], [-4.557, -0.985, 1.445], [-3.038, -7.113, 1.445], [-1.519, -0.985, 1.445], [0.0, -7.113, 1.445], [-4.557, -2.894, 1.775], [-3.038, -9.022, 1.775], [-1.519, -2.894, 1.775], [0.0, -9.022, 1.775], [-4.557, -4.785, 2.462], [-3.038, -10.913, 2.462], [-1.519, -4.785, 2.462], [0.0, -10.913, 2.462], [-4.557, -8.857, 3.178], [-3.038, -2.729, 3.178], [-1.519, -8.857, 3.178], [0.0, -2.729, 3.178], [-4.557, -10.747, 3.866], [-3.038, -4.619, 3.866], [-1.519, -10.747, 3.866], [0.0, -4.619, 3.866], [-4.557, -0.401, 4.196], [-3.038, -6.529, 4.196], [-1.519, -0.401, 4.196], [0.0, -6.529, 4.196], [-4.557, -7.522, 4.484], [-3.038, -1.394, 4.484], [-1.519, -7.522, 4.484], [0.0, -1.394, 4.484], [-4.56, -4.255, 5.018], [-3.036, -10.392, 5.023], [-1.518, -4.253, 5.016], [0.001, -10.392, 5.023], [-4.566, -7.991, 6.264], [-3.025, -1.827, 6.268], [-1.526, -7.997, 6.257], [0.011, -1.83, 6.263], [-3.029, -10.858, 6.796], [-6.068, -10.853, 6.798], [-1.523, -4.727, 6.786], [-4.564, -4.732, 6.791], [-3.042, -5.735, 7.017], [-0.007, -5.732, 7.065], [-4.549, -11.84, 7.087], [-1.508, -11.84, 7.1], [-3.045, -7.627, 7.417], [-0.015, -7.635, 7.422], [-4.547, -1.483, 7.422], [-1.496, -1.486, 7.426], [-0.015, -9.52, 8.103], [-1.494, -3.373, 8.068], [-4.544, -3.373, 8.069], [-3.047, -9.524, 8.104], [-4.558, -7.476, 8.852], [-1.548, -7.479, 8.83], [-3.023, -1.324, 8.854], [-6.038, -1.345, 8.862], [-2.967, -3.224, 9.428], [-4.614, -9.363, 9.493], [-1.593, -9.393, 9.499], [-5.984, -3.233, 9.511], [-3.026, -5.134, 9.624], [-6.051, -5.142, 9.741], [-4.582, -11.256, 9.818], [-1.519, -11.293, 9.858], [-4.515, -6.12, 10.162], [-1.515, -6.089, 10.108], [-3.068, -0.006, 10.209], [-6.072, -0.018, 10.234], [-0.097, -9.032, 10.65], [-1.438, -2.966, 10.648], [-3.133, -9.152, 10.732], [-4.41, -3.051, 10.697], [-0.33, -8.298, 12.304], [-3.874, -3.843, 12.31], [-3.362, -9.995, 12.396], [-1.35, -2.586, 12.457], [-2.481, -6.192, 12.434], [-5.392, -5.986, 12.602], [-5.614, -0.755, 12.556], [-2.804, -0.233, 12.707], [-2.164, -8.481, 14.037], [-5.255, -9.661, 14.146], [-0.861, -11.527, 14.235], [-5.544, -3.32, 14.187], [-1.096, -5.246, 14.376], [-4.334, -7.165, 14.627], [-3.211, -2.221, 14.379], [-4.103, -4.452, 16.125], [-4.149, -10.748, 16.134], [-2.367, -6.499, 16.209], [-2.396, -0.398, 15.998], [-6.153, -7.807, 16.268], [-5.957, -1.415, 15.912], [-1.645, -3.407, 16.164], [-1.672, -9.834, 16.38], [-5.404, -9.59, 18.175], [-5.406, -3.338, 18.094], [-0.97, -5.357, 18.069], [-1.022, -11.626, 18.094], [-4.66, -6.426, 18.001], [-4.68, -0.38, 17.909], [-3.022, -8.481, 18.08], [-2.966, -2.282, 18.034], [-3.985, -4.622, 19.883], [-4.017, -10.842, 19.93], [-2.325, -6.642, 19.896], [-2.337, -0.519, 19.952], [-6.01, -7.674, 19.901], [-5.982, -1.49, 19.991], [-1.648, -3.518, 19.921], [-1.648, -9.651, 20.098], [-5.19, -9.491, 21.835], [-5.478, -3.567, 21.681], [-1.092, -5.608, 21.955], [-1.046, -11.495, 21.89], [-4.674, -6.44, 21.707], [-4.725, -0.24, 21.891], [-2.834, -8.247, 22.046], [-3.133, -2.284, 21.763]]}}], "notes_on_the_results": {"notes": ["the valence edge is the highest level on the k-mesh, without spin–orbit coupling, so the gap and the hole barrier may be a little over this method's converged values"]}, "run_times": ["structure search with the learned potential PET-MAD, 2 runs (224 atoms): 813 to 820 s each on 16 vCPUs (AMD EPYC, Intel Xeon).", "r²SCAN relaxation, 2 runs (224 atoms): 433 to 555 s each on 16 vCPUs (AMD EPYC).", "r²SCAN single point (224 atoms): 1,072 s on 16 vCPUs (Intel Xeon).", "r²SCAN single point (224 atoms): 272 s on 16 vCPUs (Intel Xeon)."]}